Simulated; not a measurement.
{"material": "amorphous Sb₂₈Ge₁₉Te₃₂Se₂₁", "family": "infrared chalcogenide glasses", "design": {"base": "Te", "second": "Ge", "second_percent": 19, "third": "Sb", "third_percent": 28, "fourth": "Se", "fourth_percent": 21}, "nominal_atomic_percent": {"Ge": 19.0, "Sb": 28.0, "Se": 21.0, "Te": 32.0}, "method": "One cell of this glass, which learned potentials quenched from the melt and DFT then relaxed. One cell's values scatter about the glass's. The melts were cooled under a load, which was chosen to bring six trial glasses near their measured densities. So fast a quench leaves more disorder than a real glass has, and the composition may really crystallise or unmix. The cells were relaxed in r²SCAN+rVV10 at one k-point, without spin, first by VASP and then more tightly by our DFT code, which moved this cell's atoms by up to 1.44 Å. The density, the neighbours, the spectrum and HSE06's levels are our DFT code's, of the cells as it left them. The moduli, the formation energy and any dielectric constant are VASP's, of the cells as VASP had left them. A cell counts as relaxed if no force is over 0.15 eV/Å. A learned potential proposes how the ions follow a strain or a field, and directions in which it slides are pinned. That can leave one cell's modulus a fifth too high. The moduli are Voigt's averages, an upper bound. Neighbours are counted within 0.4 Å of the sum of their covalent radii but not across four-membered rings, and their means are over the atoms. The mean bond length averages each kind of bond's median. The formation energy is from the elements' crystals and molecules, whose runs had their own cutoff and k-meshes, with no correction. The electrons' responses are plain r²SCAN's. The spectrum is our DFT code's, of independent electrons on a 2×2×2 mesh, with the empty bands raised by HSE06's shift. Tauc's line is fitted where α is 100,000 to 400,000 per cm. The index is at 1550 nm, from that spectrum alone. The index leaves out the defects' absorption, below the Tauc gap or under 0.25 eV in r²SCAN. A nearly gapless cell's index can be a fifth from the others'. In plain r²SCAN this cell's gap is 0.60 eV at Γ, but 0.51 eV on the spectrum's mesh, so a gap at Γ overstates its band gap.", "check_against_measurements": {"summary": "Against measurements on chalcogenide films and glasses, this method's mean error, and its root-mean-square error in a change, were: density 3% low and 4% (32 cases, and 1 with no value); Young's modulus 14% low and 20% (32 cases); index 7% high and 11% (18 cases); dielectric constant κ 4% high and 24% (8 cases, and 2 with no value); Tauc gap 22% low and 29% (27 cases). Over amorphous materials of all sorts, they were 1% high and 2% for 50 bond lengths, and 1% high and 13% for 53 coordination numbers. Between like materials the Tauc gap did no better than predicting no change. There were too few cases to judge dielectric constant κ. No formation energy or thermal conductivity was compared. The check didn't have our DFT code's relaxation, spectra and levels, so the errors with those are untested.", "properties": {"density": {"bar": "met", "least_change_taken_as_resolved": "10%"}, "Young's modulus": {"bar": "missed, with an error in a change of 20%, against a bar of 13% and 44% for predicting no change", "least_change_taken_as_resolved": "22%"}, "refractive index": {"bar": "missed, with an error in a change of 11%, against a bar of 3.5% and 22% for predicting no change", "least_change_taken_as_resolved": "13%"}, "mean bond length": {"bar": "missed, with an error in a change of 2.7% among films, against a bar of 2% and 22% for predicting no change", "least_change_taken_as_resolved": "4%"}, "mean coordination number": {"bar": "missed, with an error in a change of 13% (15% among films), against a bar of 10% and 69% for predicting no change", "least_change_taken_as_resolved": "17%"}}, "failed": {"Tauc gap, between like materials": "an error in a change of 29%, against a bar of 9% and 24% for predicting no change"}}, "atoms_in_the_cell": {"Ge": 19, "Sb": 28, "Se": 21, "Te": 32}, "density_g_per_cm3": 5.442, "youngs_modulus_gpa": null, "mean_coordination": 2.78, "mean_bond_length_angstrom": 2.699, "formation_energy_ev_per_atom": -0.034, "refractive_index": null, "tauc_gap_ev": 0.81, "bulk_modulus_gpa": null, "shear_modulus_gpa": null, "hse06_gap_between_levels_at_gamma_ev": 0.846, "failures": ["It gave no response to a field. The electrons didn't reach self-consistency."], "structure_from_the_learned_potential": {"cubic_cell_side_angstrom": 14.639, "positions_angstrom": {"Ge": [[0.908, 12.518, 4.9], [8.38, 13.092, 9.013], [8.036, 8.448, 7.609], [5.44, 4.133, 11.942], [10.646, 11.089, 8.058], [4.059, 13.797, 5.211], [8.334, 9.121, 5.113], [3.252, 3.244, 11.258], [2.821, 1.493, 5.551], [1.408, 11.902, 7.585], [14.154, 10.661, 11.624], [13.308, 13.071, 11.565], [0.343, 14.585, 12.452], [4.846, 4.161, 8.185], [1.791, 14.308, 10.449], [10.48, 9.689, 3.979], [11.883, 11.617, 4.716], [1.594, 7.335, 3.084], [4.197, 10.009, 5.159]], "Sb": [[10.575, 5.653, 6.217], [6.373, 8.243, 1.817], [8.215, 13.211, 14.378], [12.595, 10.832, 0.299], [13.865, 2.453, 12.455], [1.845, 10.763, 13.041], [1.538, 3.346, 2.236], [1.964, 7.263, 7.596], [9.141, 1.166, 6.572], [0.732, 6.75, 14.128], [9.885, 10.644, 1.496], [5.339, 5.784, 6.013], [10.199, 3.779, 10.496], [13.181, 13.885, 1.906], [9.181, 5.723, 1.555], [12.501, 3.151, 3.595], [4.658, 14.214, 13.056], [11.352, 6.429, 13.121], [5.281, 6.654, 12.849], [7.881, 10.899, 12.528], [12.472, 0.123, 9.569], [6.826, 2.888, 13.927], [0.283, 5.02, 4.321], [5.522, 0.516, 2.124], [13.214, 8.746, 6.796], [5.022, 9.405, 10.662], [13.079, 1.115, 5.585], [6.74, 2.279, 5.271]], "Se": [[2.511, 5.577, 1.074], [8.022, 0.77, 8.858], [8.181, 5.952, 7.294], [12.567, 12.083, 6.998], [3.846, 0.947, 10.602], [6.551, 3.863, 9.866], [14.225, 2.11, 9.922], [4.346, 1.751, 14.499], [5.8, 12.869, 0.758], [0.921, 14.295, 8.217], [7.799, 7.145, 3.761], [13.966, 11.18, 3.599], [10.376, 12.293, 10.108], [4.836, 1.897, 7.148], [2.659, 4.215, 9.173], [3.698, 2.901, 3.667], [12.393, 9.42, 12.778], [1.572, 3.619, 12.864], [5.414, 10.31, 13.172], [2.636, 5.295, 5.946], [0.267, 0.151, 3.863]], "Te": [[6.42, 5.217, 1.357], [10.832, 13.696, 3.519], [6.676, 14.047, 4.746], [2.665, 11.811, 10.501], [12.086, 7.689, 4.105], [12.401, 1.837, 1.111], [3.043, 12.196, 3.304], [14.411, 8.924, 9.699], [4.169, 7.648, 3.596], [0.85, 9.047, 1.136], [1.314, 9.07, 5.506], [11.572, 13.171, 13.586], [13.013, 5.575, 0.604], [12.575, 5.231, 10.866], [7.146, 7.548, 10.923], [0.357, 2.977, 6.46], [8.59, 11.924, 6.691], [9.74, 4.093, 13.753], [8.107, 1.491, 1.879], [9.74, 3.826, 4.115], [10.721, 8.537, 8.485], [4.118, 12.235, 7.301], [6.698, 10.689, 3.772], [2.92, 7.6, 11.517], [10.868, 1.277, 11.652], [6.42, 12.236, 10.432], [7.334, 0.461, 12.306], [9.006, 8.382, 0.018], [1.54, 13.337, 14.405], [5.0, 8.249, 7.379], [11.014, 3.072, 7.713], [13.866, 6.126, 7.491]]}}, "structure_relaxed_by_dft": {"cubic_cell_side_angstrom": 14.757, "positions_angstrom": {"Ge": [[0.822, 12.651, 5.029], [8.103, 13.354, 9.215], [7.982, 8.782, 7.438], [5.632, 3.842, 11.765], [10.516, 11.408, 8.201], [3.904, 14.024, 5.326], [8.246, 9.402, 4.961], [3.369, 3.171, 11.039], [2.788, 1.632, 5.794], [1.326, 12.077, 7.614], [14.208, 10.73, 11.936], [13.309, 13.139, 11.637], [0.281, 14.7, 12.401], [4.827, 4.441, 7.912], [1.774, 14.285, 10.465], [10.504, 9.862, 4.074], [11.887, 11.783, 4.888], [1.455, 7.372, 3.631], [4.201, 10.186, 5.102]], "Sb": [[10.769, 6.03, 6.204], [6.68, 8.489, 1.589], [8.203, 13.251, 14.591], [12.901, 10.839, 0.404], [14.134, 2.541, 12.339], [1.83, 10.987, 13.247], [1.504, 3.146, 2.134], [1.986, 7.117, 7.648], [9.106, 1.2, 6.807], [1.061, 6.864, 14.496], [10.248, 10.982, 1.641], [5.093, 6.191, 5.385], [10.063, 3.658, 10.573], [13.459, 13.77, 1.853], [9.362, 5.678, 1.849], [12.14, 2.709, 2.99], [4.812, 14.343, 12.878], [11.408, 6.157, 13.525], [5.024, 5.989, 13.308], [8.025, 11.019, 12.638], [12.523, 0.219, 9.632], [7.121, 2.831, 14.05], [14.275, 4.579, 3.8], [5.373, 0.485, 1.979], [13.577, 9.178, 7.814], [6.022, 8.7, 11.075], [12.93, 1.137, 5.357], [6.775, 2.264, 5.311]], "Se": [[2.59, 5.441, 1.327], [7.835, 0.95, 9.026], [8.356, 6.353, 7.069], [12.416, 12.426, 7.152], [3.875, 0.802, 10.486], [6.489, 4.628, 9.657], [14.243, 2.255, 9.779], [4.578, 1.849, 14.4], [5.699, 12.924, 0.582], [0.848, 14.447, 8.276], [7.761, 7.338, 3.73], [13.99, 11.161, 3.94], [10.202, 12.672, 10.21], [4.952, 1.977, 7.176], [2.643, 4.039, 8.96], [3.612, 2.828, 3.719], [12.558, 9.334, 13.083], [1.78, 3.604, 12.737], [5.645, 10.125, 13.256], [2.559, 5.482, 5.698], [0.192, 0.096, 3.938]], "Te": [[6.623, 5.225, 1.384], [11.058, 13.922, 3.531], [6.513, 14.245, 4.708], [2.606, 11.809, 10.613], [11.95, 7.76, 4.145], [13.536, 1.503, 0.711], [2.925, 12.359, 3.405], [0.082, 8.787, 10.295], [4.074, 8.009, 3.271], [0.776, 9.093, 1.424], [1.56, 9.254, 5.757], [11.668, 13.103, 13.729], [13.536, 5.328, 0.432], [12.31, 5.343, 10.974], [7.615, 6.786, 12.493], [14.705, 3.202, 6.203], [8.409, 12.208, 6.854], [10.233, 3.722, 14.513], [7.997, 1.415, 1.83], [9.76, 4.134, 4.3], [10.9, 8.909, 8.795], [4.061, 12.344, 7.348], [6.876, 10.929, 3.313], [3.553, 7.449, 11.299], [11.061, 1.311, 11.822], [6.234, 12.265, 10.614], [7.584, 0.349, 12.448], [9.193, 8.883, 0.099], [1.625, 13.604, 14.373], [5.276, 8.388, 7.211], [10.948, 3.102, 7.907], [14.015, 6.38, 7.604]]}}, "structure_as_vasp_had_left_it": {"cubic_cell_side_angstrom": 14.742, "positions_angstrom": {"Ge": [[0.902, 12.608, 4.984], [8.268, 13.301, 9.14], [7.97, 8.657, 7.621], [5.641, 3.995, 11.841], [10.6, 11.27, 8.208], [4.026, 13.961, 5.234], [8.28, 9.333, 5.118], [3.386, 3.241, 11.17], [2.777, 1.534, 5.671], [1.459, 12.056, 7.647], [14.152, 10.715, 11.827], [13.326, 13.145, 11.618], [0.297, 14.704, 12.419], [4.831, 4.353, 7.952], [1.824, 14.369, 10.48], [10.502, 9.827, 4.113], [11.94, 11.731, 4.847], [1.383, 7.381, 3.628], [4.229, 10.159, 5.073]], "Sb": [[10.692, 5.976, 6.365], [6.614, 8.461, 1.705], [8.238, 13.233, 14.541], [12.816, 10.794, 0.343], [14.079, 2.546, 12.356], [1.78, 10.899, 13.201], [1.491, 3.149, 2.088], [1.969, 7.095, 7.692], [9.157, 1.232, 6.744], [0.872, 6.794, 14.44], [10.148, 10.886, 1.628], [5.078, 6.11, 5.46], [10.16, 3.697, 10.53], [13.478, 13.729, 1.757], [9.367, 5.715, 1.904], [12.145, 2.693, 3.044], [4.785, 14.34, 13.042], [11.295, 6.174, 13.46], [5.33, 6.428, 12.987], [7.918, 10.935, 12.626], [12.57, 0.189, 9.585], [7.114, 2.88, 14.085], [14.306, 4.535, 3.868], [5.483, 0.545, 2.077], [13.441, 8.991, 7.533], [5.14, 9.261, 10.834], [13.018, 1.024, 5.318], [6.774, 2.291, 5.34]], "Se": [[2.518, 5.474, 1.246], [7.912, 0.892, 8.967], [8.265, 6.231, 7.227], [12.542, 12.237, 7.139], [3.935, 0.881, 10.612], [6.577, 4.132, 9.644], [14.294, 2.227, 9.796], [4.514, 1.806, 14.519], [5.769, 12.966, 0.714], [0.965, 14.458, 8.256], [7.786, 7.304, 3.791], [14.035, 11.142, 3.848], [10.304, 12.559, 10.209], [4.875, 1.923, 7.147], [2.671, 4.082, 9.067], [3.589, 2.874, 3.688], [12.479, 9.324, 12.974], [1.741, 3.611, 12.821], [5.45, 10.32, 13.278], [2.534, 5.45, 5.739], [0.278, 0.054, 3.828]], "Te": [[6.633, 5.355, 1.294], [11.071, 13.834, 3.478], [6.691, 14.238, 4.77], [2.623, 11.861, 10.596], [11.998, 7.765, 4.352], [13.457, 1.537, 0.701], [3.003, 12.264, 3.336], [0.057, 8.877, 10.076], [4.036, 7.923, 3.317], [0.795, 9.089, 1.344], [1.466, 9.212, 5.802], [11.652, 13.132, 13.701], [13.26, 5.463, 0.635], [12.439, 5.327, 11.008], [7.34, 7.499, 11.262], [0.061, 3.061, 6.214], [8.575, 12.17, 6.788], [10.125, 3.711, 14.428], [8.096, 1.494, 1.879], [9.768, 4.127, 4.367], [10.889, 8.779, 8.892], [4.194, 12.332, 7.31], [6.8, 10.875, 3.562], [3.059, 7.498, 11.58], [11.055, 1.293, 11.746], [6.358, 12.348, 10.559], [7.538, 0.404, 12.463], [9.112, 8.747, 0.117], [1.591, 13.525, 14.388], [5.239, 8.35, 7.235], [11.06, 3.089, 7.881], [14.007, 6.212, 7.658]]}}, "notes_on_the_results": {"why_null": "Values of refractive_index that aren't known to be sound are left out. Values of youngs_modulus_gpa, bulk_modulus_gpa and shear_modulus_gpa that aren't known to be sound are left out."}, "run_times": ["melt and quench on a learned NEP in LAMMPS, and an anneal on PET-MAD-S 1.6, 6 runs (100 atoms): 670 to 1,170 s each on 4 vCPUs (AMD EPYC, Intel Xeon).", "r²SCAN+rVV10 relaxation in our DFT code, 5 runs (100 atoms): 90 to 591 s each on 8 vCPUs (AMD EPYC, Intel Xeon).", "r²SCAN optical spectrum and HSE06 levels in our DFT code, 5 runs (100 atoms): 116 to 322 s each on 16 vCPUs (AMD EPYC, Intel Xeon)."]}